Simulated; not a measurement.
{"formula": "CsDySnI6", "space_group": "P312", "property": "effective masses", "method": {"name": "r²SCAN+rVV10 without spin–orbit coupling or phonons, as the bare bands' conductivity masses, averaged over each edge's carriers at 300 K", "program": "Our DFT code and BoltzTraP2 26.3.1"}, "notes": ["A carrier's mass is the harmonic mean over directions.", "The distance to the next band is the least at one k-point, among the states within 0.1 eV of the edge.", "Spin–orbit coupling on its heavy atoms can change the masses markedly.", "Real 4f levels, which are left out, can lie within the gap, and then take the place of a band edge.", "Coordinates of k are in the reciprocal axes of the conventional cell.", "The remaining notes are on the crystal's structure and ground state.", "Dy is calculated as trivalent, with its 4f electrons held in the core, so their moment and levels are left out. Its PAW file is pslibrary's, regenerated with an added f projector that was set by agreement with VASP.", "The gap in r²SCAN+rVV10 is usually too narrow, but the 4f levels that are left out, above all Pr's and Tb's, can really lie inside a wide gap, and make the real one narrower still.", "With spin–orbit coupling a gap in r²SCAN+rVV10 is usually too narrow, so it needn't be nearer the real one than the gap without.", "The ground state's values with spin–orbit coupling are our DFT code's without it, plus the changes that VASP finds in r²SCAN, since our DFT code can't add it with our PAW files that hold 4f electrons in the core."], "caution": "Some of these results are doubtful; see the notes after them.", "values": {"electron_mass_mₑ": 2.2, "electron_masses_by_direction_mₑ": {"in the ab plane": 1.6, "along c": 7.7}, "electron_density_of_states_mass_mₑ": 3.0, "effective_density_of_conduction_states_at_300_K_per_cm3": 1.3e+20, "conduction_bottom_at": "near k = (0.65, −0.32, 0.3)", "distance_to_the_next_conduction_band_eV": 0.17, "hole_mass_mₑ": 3.7, "hole_masses_by_direction_mₑ": {"in the ab plane": 3.2, "along c": 5.2}, "hole_density_of_states_mass_mₑ": 4.1, "effective_density_of_valence_states_at_300_K_per_cm3": 2.1e+20, "valence_top_at": "near k = (0.65, −0.32, 0.3)", "distance_to_the_next_valence_band_eV": 0.78}, "structure": {"cell": {"a": 8.061, "c": 7.872}, "sites": [["Cs", "1a", 0, 0, 0], ["Dy", "1d", "1/3", "2/3", 0.5], ["Sn", "1f", "2/3", "1/3", 0.5], ["I", "6l", 0.0128, 0.3882, 0.2713]], "relaxed_in": "r²SCAN+rVV10", "starting_structure": "a calculated one from the Alexandria database"}, "ground_state": {"method": "r²SCAN+rVV10", "program": "our DFT code", "energy_above_hull_meV_per_atom": 45, "magnetic_order_without_4f_moments": "none"}, "notes_on_the_results": {"notes": ["The remaining notes are on the crystal's structure and ground state.", "The ground state's band edges weren't searched for again with spin–orbit coupling, so its gap with that may be too wide."], "on_the_method": {"known_error": "We have no test on bands as narrow as its holes', whose masses depend strongly on the functional, and whose real carriers often hop as small polarons."}}, "run_times": {"this_property": ["Our DFT code, r²SCAN+rVV10 single point with band energies, 3 runs (9 atoms, 3×3×3 k-mesh): from 9 s (bands at 2 k-points) to 15 s (bands at 25 k-points) on 4 vCPUs (AMD EPYC), summing to 39 s.", "Our DFT code, r²SCAN+rVV10 single point with band energies, 3 runs (9 atoms, 3×3×3 k-mesh): from 15 s (bands at 122 k-points) to 24 s (bands at 320 k-points) on 16 vCPUs (AMD EPYC), summing to 60 s.", "BoltzTraP2, band interpolation and Boltzmann transport (9 atoms, 4 bands, 143 irreducible k-points): 3 s on 4 vCPUs (Intel Xeon).", "Together these used 19 vCPU-minutes."]}}